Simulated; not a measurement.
{"formula": "Rb2CrO4", "space_group": "Pnma", "property": "effective masses", "method": {"name": "r²SCAN without spin–orbit coupling or phonons, as the bare bands' conductivity masses, averaged over each edge's carriers at 300 K", "program": "The DFT code and BoltzTraP2 26.3.1"}, "notes": ["A carrier's mass is the harmonic mean over directions.", "The distance to the next band is the least at one k-point, among the states within 0.1 eV of the edge.", "A density-of-states mass gives the effective density of states at 300 K, and can lie under the conductivity mass where a band isn't parabolic.", "The remaining notes are on the crystal's structure and ground state.", "In a chromate or an alkali metal's vanadate, the gap in r²SCAN can be too wide, as four were by 15 to 23% in our tests."], "caution": "Some of these results are doubtful; see the notes after them.", "structure": {"cell": {"a": 8.007, "b": 6.042, "c": 10.714}, "sites": [["Rb", "4c", 0.0161, 0.25, 0.1964], ["Rb", "4c", 0.3327, 0.25, 0.9106], ["Cr", "4c", 0.2666, 0.25, 0.5786], ["O", "4c", 0.2053, 0.25, 0.4319], ["O", "4c", 0.471, 0.25, 0.5863], ["O", "8d", 0.1928, 0.0279, 0.6476]], "relaxed_in": "r²SCAN", "starting_structure": "a measured one from the Crystallography Open Database"}, "values": {"electron_mass_mₑ": 9.7, "electron_masses_by_direction_mₑ": {"along a": 5.3, "along c": 14, "along b": 21}, "electron_density_of_states_mass_mₑ": 8.5, "effective_density_of_conduction_states_at_300_K_per_cm3": 6.2e+20, "conduction_bottom_at": "Γ", "distance_to_the_next_conduction_band_eV": 0.0, "hole_mass_mₑ": 11, "hole_masses_by_direction_mₑ": {"along a": 7.0, "along b": 12, "along c": 18}, "hole_density_of_states_mass_mₑ": 9.3, "effective_density_of_valence_states_at_300_K_per_cm3": 7.2e+20, "valence_top_at": "Γ", "distance_to_the_next_valence_band_eV": 0.0}, "ground_state": {"method": "r²SCAN", "program": "dft", "energy_above_hull_meV_per_atom": 0, "magnetic_order": "none"}, "notes_on_the_results": {"on_the_method": {"known_error": "We have no test on bands as narrow as its electrons' and holes', whose masses depend strongly on the functional, and whose real carriers often hop as small polarons."}}, "run_times": {"this_property": ["r²SCAN single point with band energies, 5 runs (28 atoms, 24 k-points): from 11 s (bands at 26 k-points) to 54 s (bands at 320 k-points) on 16 vCPUs (AMD EPYC), summing to 2.7 min.", "BoltzTraP2, band interpolation and Boltzmann transport (28 atoms, 20 bands, 206 irreducible k-points): 6 s on 4 vCPUs (Intel Xeon).", "Together these used 43 vCPU-minutes."]}}